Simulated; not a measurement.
{"molecule": "HfCl3", "what": "How hafnium trichloride ionises, takes up an electron and breaks into ions, in the gas", "formula": "Cl3Hf", "about": "Each species is calculated as one molecule in vacuum, in its lowest form found. Molecules are chosen to fill series, and some have never been made.", "series": ["The ions of MCl3, in the gas", "The ions of HfCl2X, in the gas", "The ions of HfX3, in the gas", "The ions of HfCp₃₋ₙClₙ, in the gas", "The ions of HfH₃₋ₙClₙ, in the gas", "The ions of HfMe₃₋ₙClₙ, in the gas", "The ions of HfF₃₋ₙClₙ, in the gas", "The ions of HfClₙ, in the gas", "The ions of HfCl₃₋ₙBrₙ, in the gas", "The ions of HfCl₃₋ₙIₙ, in the gas", "The ions of HfCl₃₋ₙ(NH2)ₙ, in the gas", "The ions of HfCl₃₋ₙ(NMe2)ₙ, in the gas", "The ions of HfCl₃₋ₙ(NEtMe)ₙ, in the gas", "The ions of HfCl₃₋ₙ(NEt2)ₙ, in the gas", "The ions of HfCl₃₋ₙ(OH)ₙ, in the gas", "The ions of HfCl₃₋ₙ(OMe)ₙ, in the gas", "The ions of HfCl₃₋ₙ(OEt)ₙ, in the gas", "The ions of HfCl₃₋ₙ(OiPr)ₙ, in the gas", "The ions of HfCl₃₋ₙ(OtBu)ₙ, in the gas", "Ions by the loss of Cl from MCl3, in the gas", "Ions by the loss of Cl from HfCl2X, in the gas", "Ions by the loss of X from HfCl2X, in the gas", "Ions by the loss of X from HfX3, in the gas", "Ions by the loss of Cl from HfCp₃₋ₙClₙ, in the gas", "Ions by the loss of Cl from HfH₃₋ₙClₙ, in the gas", "Ions by the loss of Cl from HfF₃₋ₙClₙ, in the gas", "Ions by the loss of Cl from HfClₙ, in the gas", "Ions by the loss of Cl from HfCl₃₋ₙBrₙ, in the gas", "Ions by the loss of Cl from HfCl₃₋ₙ(NH2)ₙ, in the gas", "Ions by the loss of Cl from HfCl₃₋ₙ(NMe2)ₙ, in the gas", "Ions by the loss of Cl from HfCl₃₋ₙ(OH)ₙ, in the gas", "Ions by the loss of Cl from HfCl₃₋ₙ(OMe)ₙ, in the gas"], "method": {"program": "PySCF 2.15.1, with density fitting. Our own code converges most of its orbitals, by direct minimisation, moves the atoms, and does some of its sums in a faster order.", "structures": "Relaxed in ωB97X-D3(BJ) and def2-TZVP (def2-SVP on C and H past 12 atoms), with core potentials beyond Kr, and with diffuse s and p functions for an anion. Differences of its forces gave the harmonic vibrations. Hirshfeld's charges and spins rest on spherical, spin-restricted Hartree–Fock atoms in their ground configurations, with fractional fillings.", "search": "A neutral's shapes, conformers and spins were searched with the learned potential OrbMol-v2, and then with DFT. Each ion was relaxed in its likely spins, first in def2-SVP, from the neutral's structure, from forms that the potential proposed and, with up to 8 atoms, from stretched and bent ones. It's the lowest form that any start reached, even if its bonds changed. Other isomers weren't searched for, and may lie lower.", "energies": "Differences of single points on those structures, with all electrons and scalar relativity (X2C), in x2c-TZVPPall with diffuse s, p and d functions (on H, x2c-TZVPall with a diffuse s). Each electronic state is the lowest found in ωB97X-D3(BJ), and the other methods start from it. Open shells are unrestricted, and so is a singlet where that was found to lower it. The main method is ωB97M-V, whose VV10 term is added after convergence, and B2GP-PLYP is a double hybrid. Each species has the spin that is lowest in ωB97M-V, unless all three other functionals put another lower. PBE0, and r²SCAN more so, tend to spread a hole or an extra electron too widely, which makes such ions too stable. An anion counts only if it holds its electron, in ωB97M-V and at its own structure, since the energy of one that doesn't depends on the basis.", "CCSD(T)": "On BHandHLYP's determinant of the same state, in x2c-QZVPPall with diffuse s to f functions (on H, x2c-TZVPPall with diffuse s and p). The empty orbitals are cut to the natural ones with fillings over about 10⁻⁴, and MP2 adds the rest. The valence is correlated, with the outer core of groups 1 to 12 and the filled d shell of groups 13 and 14. It isn't extrapolated to a complete basis.", "shared_terms": "Every method's value includes the same spin–orbit shift, from two-component X2C with Boettger's screening, in a split-valence basis, with 30% exact and 70% non-collinear Slater exchange, whose spin part is scaled where a transition metal's spin would otherwise change. In tests that scaling itself lowered a state by up to 0.14 eV (2% of an ionisation energy), and which states had it isn't recorded. The shift can also miss much of a degenerate level's lowering, which matters most in small radicals of heavy metals. Adiabatic values and thresholds are for 0 K, with the same unscaled zero-point energies. Vertical ones have none. An affinity is positive where the anion lies below the neutral.", "neutrals_whose_search_was_refined_in_PBE0-D3(BJ)_in_dft": ["HfCl3", "HfCl2"]}, "checks_against_measurements": ["On 24 measured vertical ionisation energies of transition metals' compounds (d⁰ and d¹⁰ halides and oxides, metallocenes and two carbonyls), ωB97M-V is off by a mean of 0.22 eV (2.3%), which passes the limit of 5% that was set beforehand, as do its trends. It had no case like this one, so this counts as unchecked.", "On 23 measured adiabatic ionisation energies of transition metals' compounds (small oxides, carbonyls, Cp compounds and three monofluorides), ωB97M-V is off by a mean of 0.22 eV (2.9%), which passes the limit of 5% that was set beforehand, as do its trends. It had no case like this one, so this counts as unchecked.", "On 36 measured adiabatic electron affinities of transition metals' compounds (mostly oxides and carbonyls, with only two halides), ωB97M-V is off by a mean of 0.20 eV (9.8%), which passes the limit of 12% that was set beforehand, as do its trends. It had no case like this one, so this counts as unchecked.", "On 14 measured vertical detachment energies (two thirds of them of metal halides' closed-shell anions), ωB97M-V is off by a mean of 0.13 eV (2.7%), but that is too few to judge. It gave no value for 1 more. Its mean signed error is -2.0%, and its largest is 0.22 eV. Its differences between related molecules are 17% off, and 5 of the 5 that are clearly not zero have the right sign. The other methods' mean errors are PBE0-D3(BJ) 11.1% on 14, r²SCAN-D4 15.0% on 14, B2GP-PLYP-D3(BJ) 5.4% on 14, CCSD(T) 1.2% on 14.", "On 16 measured thresholds of dissociative ionisation (of halomethanes, three hydrides and three carbonyls), ωB97M-V is off by a mean of 0.25 eV (2.1%), which passes the limit of 3% that was set beforehand, as do its trends. It had no case like this one, so this counts as unchecked.", "Vertical affinities and the other thresholds have no check of their own."], "check_of_the_search": "120 of these molecules, of up to 25 atoms, were drawn at random and calculated again from other starts, with twice the search. Of 63 main-group ones, 59 kept their ionisation energies and adiabatic affinity within 0.05 eV (about 0.5% of an ionisation energy), and in 1 a value changed by over 0.2 eV or only one search found the ion. Of 57 with a transition metal, 54 kept their ionisation energies and adiabatic affinity within 0.05 eV (about 0.5% of an ionisation energy), and in none a value changed by over 0.2 eV or only one search found the ion.", "check_in_a_second_code": "Psi4 1.11 repeated ωB97M-V's single points for 56 small molecules drawn at random, from its own first guess and with no search for the electronic state. Of 99 adiabatic ionisation energies and affinities, 88 agree within 0.02 eV (about 0.2% of an ionisation energy, or 1% of an affinity), and 9 differ by over 0.1 eV. In 8 of those Psi4's total energies are the higher, as they would be if it stopped in a higher state. The median difference is 0.3 meV. ", "doubts": ["Some of these results are doubtful; see the notes after them."], "ionisation": {"vertical_ionisation_energy": {"eV": {"ωB97M-V": 8.03, "PBE0-D3(BJ)": 8.06, "r²SCAN-D4": 8.1, "B2GP-PLYP-D3(BJ)": 8.01, "CCSD(T)": 8.01}, "agreement": "They agree on its sign, and span 0.09 eV (1% of ωB97M-V's).", "of_which_eV": {"spin–orbit": 0.01}}, "adiabatic_ionisation_energy": {"eV": {"ωB97M-V": 7.78, "PBE0-D3(BJ)": 7.75, "r²SCAN-D4": 7.78, "B2GP-PLYP-D3(BJ)": 7.75, "CCSD(T)": 7.8}, "agreement": "They agree on its sign, and span 0.05 eV (1% of ωB97M-V's).", "of_which_eV": {"zero-point": 0.02, "spin–orbit": -0.01}}, "the_ion's_relaxation_from_the_neutral's_structure_in_ωB97M-V_eV": -0.24, "the_orbital_that_is_emptied_in_ωB97M-V": {"percent_on": {"Hf 5d": 62, "Hf 6s": 30, "beyond the free atoms' filled and partly filled shells": 7}, "rms_radius_Å": 1.6, "without_that_electron_it_is_a": "singlet"}}, "attachment": {"vertical_electron_affinity": {"eV": {"ωB97M-V": 1.3, "PBE0-D3(BJ)": 1.19, "r²SCAN-D4": 1.1, "B2GP-PLYP-D3(BJ)": 1.31, "CCSD(T)": 1.4}, "agreement": "They agree on its sign, and span 0.30 eV (23% of ωB97M-V's).", "of_which_eV": {"spin–orbit": 0.02}}, "adiabatic_electron_affinity": {"eV": {"ωB97M-V": 1.34, "PBE0-D3(BJ)": 1.2, "r²SCAN-D4": 1.1, "B2GP-PLYP-D3(BJ)": 1.33, "CCSD(T)": 1.45}, "agreement": "They agree on its sign, and span 0.35 eV (26% of ωB97M-V's).", "of_which_eV": {"zero-point": 0.01, "spin–orbit": 0.01}}, "anion's_vertical_detachment_energy": {"eV": {"ωB97M-V": 1.44, "PBE0-D3(BJ)": 1.32, "r²SCAN-D4": 1.23, "B2GP-PLYP-D3(BJ)": 1.43, "CCSD(T)": 1.53}, "agreement": "They agree on its sign, and span 0.30 eV (21% of ωB97M-V's).", "of_which_eV": {"spin–orbit": 0.02}}, "the_ion's_relaxation_from_the_neutral's_structure_in_ωB97M-V_eV": -0.03, "the_extra_electron's_orbital_in_the_relaxed_anion_in_ωB97M-V": {"percent_on": {"Hf 5d": 52, "Hf 6s": 42, "beyond the free atoms' filled and partly filled shells": 6}, "rms_radius_Å": 2.0, "without_that_electron_it_is_a": "doublet"}}, "breaking": {"a_threshold_is": "The least energy that an electron has to bring, for two parts at rest in their lowest forms. An ion can appear later than that, since no barrier or rate of breaking is calculated, and attachment happens only at the molecule's resonances, which aren't calculated either. A negative threshold means that the step gives out energy. To break a bond into neutrals or an ion pair, an electron usually has to excite the molecule first, which can take several eV more than the energy given. Only the breaks that are listed were calculated, and another, such as one within a ligand or the loss of H2 or HX, may need less.", "breaks": [{"parts": [{"species": "HfCl2", "name": "hafnium dichloride", "spins": {"HfCl2": "singlet", "HfCl2⁺": "doublet", "HfCl2⁻": "doublet"}, "in_ωB97M-V_eV": {"adiabatic ionisation energy": 7.66, "adiabatic electron affinity": 1.25}}, {"species": "Cl", "name": "chlorine atom", "spins": {"Cl": "doublet", "Cl⁺": "triplet", "Cl⁻": "singlet"}, "in_ωB97M-V_eV": {"adiabatic ionisation energy": 12.99, "adiabatic electron affinity": 3.59}}], "thresholds": [{"bond dissociation energy at 0 K": "HfCl3 → HfCl2 + Cl", "eV": {"ωB97M-V": 5.04, "PBE0-D3(BJ)": 5.24, "r²SCAN-D4": 5.42, "B2GP-PLYP-D3(BJ)": 5.21, "CCSD(T)": 5.1}, "agreement": "They agree on its sign, and span 0.38 eV (8% of ωB97M-V's).", "of_which_eV": {"zero-point": -0.04, "spin–orbit": -0.08}}, {"dissociative ionisation": "e⁻ + HfCl3 → HfCl2⁺ + Cl + 2 e⁻", "eV": {"ωB97M-V": 12.71, "PBE0-D3(BJ)": 12.64, "r²SCAN-D4": 12.76, "B2GP-PLYP-D3(BJ)": 12.68, "CCSD(T)": 12.71}, "agreement": "They agree on its sign, and span 0.12 eV (1% of ωB97M-V's).", "of_which_eV": {"zero-point": -0.02, "spin–orbit": -0.04}, "dissociation_energy_of_HfCl3⁺_into_these_in_ωB97M-V_eV": 4.93}, {"dissociative ionisation": "e⁻ + HfCl3 → HfCl2 + Cl⁺ + 2 e⁻", "eV": {"ωB97M-V": 18.03, "PBE0-D3(BJ)": 18.21, "r²SCAN-D4": 18.45, "B2GP-PLYP-D3(BJ)": 18.1, "CCSD(T)": 18.0}, "agreement": "They agree on its sign, and span 0.45 eV (2% of ωB97M-V's).", "of_which_eV": {"zero-point": -0.04, "spin–orbit": -0.06}, "dissociation_energy_of_HfCl3⁺_into_these_in_ωB97M-V_eV": 10.25}, {"dissociative attachment": "e⁻ + HfCl3 → HfCl2⁻ + Cl", "eV": {"ωB97M-V": 3.79, "PBE0-D3(BJ)": 3.96, "r²SCAN-D4": 4.18, "B2GP-PLYP-D3(BJ)": 3.86, "CCSD(T)": 3.75}, "agreement": "They agree on its sign, and span 0.43 eV (11% of ωB97M-V's).", "of_which_eV": {"zero-point": -0.04, "spin–orbit": -0.13}, "dissociation_energy_of_HfCl3⁻_into_these_in_ωB97M-V_eV": 5.13}, {"dissociative attachment": "e⁻ + HfCl3 → HfCl2 + Cl⁻", "eV": {"ωB97M-V": 1.46, "PBE0-D3(BJ)": 1.72, "r²SCAN-D4": 1.85, "B2GP-PLYP-D3(BJ)": 1.7, "CCSD(T)": 1.57}, "agreement": "They agree on its sign, and span 0.39 eV (27% of ωB97M-V's).", "of_which_eV": {"zero-point": -0.04, "spin–orbit": -0.04}, "dissociation_energy_of_HfCl3⁻_into_these_in_ωB97M-V_eV": 2.8}, {"ion pair": "e⁻ + HfCl3 → HfCl2⁺ + Cl⁻ + e⁻", "eV": {"ωB97M-V": 9.12, "PBE0-D3(BJ)": 9.12, "r²SCAN-D4": 9.19, "B2GP-PLYP-D3(BJ)": 9.17, "CCSD(T)": 9.19}, "agreement": "They agree on its sign, and span 0.07 eV (1% of ωB97M-V's).", "of_which_eV": {"zero-point": -0.02, "spin–orbit": 0.0}}]}], "notes": ["In ωB97M-V the lowest dissociative ionisation here is e⁻ + HfCl3 → HfCl2⁺ + Cl + 2 e⁻, at 12.71 eV. It's the lowest in the other methods too.", "In ωB97M-V the lowest dissociative attachment here is e⁻ + HfCl3 → HfCl2 + Cl⁻, at 1.46 eV. It's the lowest in the other methods too."]}, "structures": [{"species": "HfCl3", "spin": "doublet", "⟨S²⟩_in_ωB97M-V": 0.75, "in_ωB97X-D3(BJ)": {"parts": [{"part": "Hf", "count": 1, "Hirshfeld_charge_e": 0.57, "Hirshfeld_spin": 0.95}, {"part": "Cl", "count": 3, "distances_Å": {"Hf–Cl": 2.326}, "Hirshfeld_charge_e": -0.19, "Hirshfeld_spin": 0.02}], "angles_degrees": {"Cl–Hf–Cl": [120]}, "zero_point_energy_eV": 0.086, "harmonic_wavenumbers_cm⁻¹": "51 86 87 375 396 396", "atoms_Å": "Hf 0.000 0.000 0.000; Cl 0.528 -2.262 0.124; Cl -2.107 0.665 -0.728; Cl 1.579 1.600 0.598"}}, {"species": "HfCl3⁺", "spin": "singlet", "starts_relaxed": {"by the learned potential": 22, "by DFT": 7}, "in_ωB97X-D3(BJ)": {"parts": [{"part": "Hf", "count": 1, "Hirshfeld_charge_e": 1.08}, {"part": "Cl", "count": 3, "distances_Å": {"Hf–Cl": 2.254}, "Hirshfeld_charge_e": -0.03}], "angles_degrees": {"Cl–Hf–Cl": [111]}, "zero_point_energy_eV": 0.102, "harmonic_wavenumbers_cm⁻¹": "75 110 110 445 453 453", "atoms_Å": "Hf 0.000 0.000 0.000; Cl 0.767 -2.063 -0.486; Cl -1.670 0.593 -1.392; Cl 1.666 1.517 -0.046"}}, {"species": "HfCl3⁻", "spin": "singlet", "spins_relaxed": ["singlet", "triplet"], "starts_relaxed": {"by the learned potential": 36, "by DFT": 14}, "in_ωB97X-D3(BJ)": {"parts": [{"part": "Hf", "count": 1, "Hirshfeld_charge_e": -0.03}, {"part": "Cl", "count": 3, "distances_Å": {"Hf–Cl": 2.382}, "Hirshfeld_charge_e": -0.33}], "angles_degrees": {"Cl–Hf–Cl": [120]}, "zero_point_energy_eV": 0.072, "harmonic_wavenumbers_cm⁻¹": "52 54 73 321 328 328", "atoms_Å": "Hf 0.000 0.000 0.000; Cl 0.526 -2.320 0.123; Cl -2.152 0.698 -0.747; Cl 1.621 1.633 0.618"}}], "notes_on_the_results": {"doubts": ["In the reference determinant of CCSD(T), HfCl2 is a mixture of spins (⟨S²⟩ is 0.51, against 0.00 for a pure singlet), which makes CCSD(T) and B2GP-PLYP-D3(BJ) less sure."]}, "run_times": ["ωB97X-D3(BJ) relaxations of a neutral species, with its vibrations, and its single points in four functionals and with spin–orbit coupling, and its ions at that structure, its Hartree–Fock orbitals and its dipole in small fields, in PySCF, 3 runs (1 to 4 atoms): 20 to 545 s each on 4 vCPUs (AMD EPYC).", "CCSD(T) in a quadruple-zeta basis, in PySCF, 6 runs (4 atoms): 78 to 710 s each on 16 vCPUs (AMD EPYC, Intel Xeon).", "search over the ions' shapes, conformers and spins, with the learned potential OrbMol-v2, 2 runs (3 to 4 atoms): 16 to 21 s each on 4 vCPUs (AMD EPYC).", "ωB97X-D3(BJ) relaxations of a cation, with its vibrations, and its single points in four functionals and with spin–orbit coupling, in PySCF, 3 runs (1 to 4 atoms): 14 to 374 s each on 4 vCPUs (AMD EPYC).", "ωB97X-D3(BJ) relaxations of an anion, with its vibrations, and its single points in four functionals and with spin–orbit coupling, in PySCF, 3 runs (1 to 4 atoms): 13 to 726 s each on 4 vCPUs (AMD EPYC).", "CCSD(T) in a quadruple-zeta basis, in PySCF, 3 runs (3 atoms): 225 to 742 s each on 8 vCPUs (AMD EPYC).", "CCSD(T) in a quadruple-zeta basis, in PySCF, 3 runs (1 atoms): 6 to 10 s each on 4 vCPUs (AMD EPYC)."]}